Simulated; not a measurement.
{"formula": "C27H34N6RuSi3", "space_group": "R3", "property": "relaxed structure and formation energy", "method": {"name": "r²SCAN+rVV10", "program": "dft", "known_error": "On molecular and organic crystals with hydrogen in our tests, none with a Hubbard U, it put 14 formation energies 0.1 eV per atom below their measured enthalpies, and made volumes 5% too small, on average. Its competing phases and elements may have used any of our builds. Put on one zero, their energies agreed within 0.13 meV per atom in nine of ten, but about one magnetic run in fifty ended in another state."}, "notes": ["The hull is built from a list of measured and predicted phases of these elements, in the same method. Most of those were relaxed by a learned potential and then loosely by DFT, which in a few left the potential's cell as it was.", "In our tests the cohesive energies of 22 transition metals missed by 0.4 eV per atom on average, and a compound carries its elements' errors in proportion.", "The formation energy leaves out zero-point energy, which matters with so much hydrogen.", "The cohesive energy is relative to free atoms, and not to free molecules.", "An organic compound can lie far above the hull and still keep, since its bonds change only over high barriers.", "The groups are judged by their atoms' distances, and leave out bonds to metals.", "A label such as N1 counts that element's sites, in the structure's order.", "Our list of phases has no other structure of this formula, so none was compared.", "In a crystal of molecules, the gap in r²SCAN+rVV10 was typically 35 to 45% narrower than by G₀W₀ in our tests."], "values": {"formation_energy_eV_per_atom": -0.097, "energy_above_hull_meV_per_atom": 205, "cohesive_energy_eV_per_atom": 4.85, "band_gap_eV": 2.8, "gap_is_direct": true, "least_direct_gap_eV": 2.8, "density_g_per_cm3": 1.45, "volume_Å3_per_atom": 10.14, "magnetic_order": "none", "covalent_groups_of_non_metals_per_formula_unit": {"C9H11N2Si": 3}, "dimensions_of_bonding": 0, "is_polar": true, "nearest_neighbours_Å": {"H–C": 1.08, "N–C": 1.34, "C–C": 1.38, "H–Ru": 1.56, "N–Si": 1.83}, "neighbours": {"N1": "2 C at 1.36 and 1.38 Å (107° apart) and 1 Si at 1.83 Å", "N2": "2 C at 1.34 Å (115° apart) and 1 Ru at 2.23 Å", "H1": "1 Ru at 1.56 Å", "H2, H3, H4, H5, H6, H7, H8, H9, H10, H11 and H12": "1 C at 1.08 to 1.10 Å", "Ru": "1 H at 1.56 Å, 3 N at 2.23 Å and 3 Si at 2.33 Å [RuHN₃, with angles of 87 and 127°]", "Si": "1 N at 1.83 Å, 2 C at 1.89 Å and 1 Ru at 2.33 Å [SiNC₂, with angles of 103, 104 and 107°]", "C1 and C8": "1 H at 1.08 Å, 1 C at 1.38 to 1.40 Å and 1 N at 1.34 to 1.38 Å (C–C–N 111 to 123°)", "C2 and C9": "3 H at 1.09 to 1.10 Å and 1 Si at 1.89 Å", "C3, C5 and C7": "1 H at 1.08 Å and 2 C at 1.38 to 1.43 Å (C–C–C 106 to 121°)", "C4": "3 C (1 at 1.39, 1 at 1.42 and 1 at 1.43 Å)", "C6": "2 N at 1.34 and 1.36 Å and 1 C at 1.42 Å"}, "shortest_distances_of_other_pairs_Å": {"Si–Si": 3.57}, "lowest_mixture_of_other_formulas": [{"formula": "CH4", "space_group": "I-43m", "share_of_atoms": 0.493, "formation_energy_eV_per_atom": -0.258, "structure_is_from": "the Materials Project"}, {"formula": "C", "share_of_atoms": 0.282}, {"formula": "Si2N3H", "space_group": "Cmc2_1", "share_of_atoms": 0.127, "formation_energy_eV_per_atom": -1.14, "structure_is_from": "Alexandria"}, {"formula": "NH3", "space_group": "P2_13", "share_of_atoms": 0.085, "formation_energy_eV_per_atom": -0.365, "structure_is_from": "the Materials Project"}, {"formula": "Ru", "share_of_atoms": 0.014}], "energy_above_that_mixture_meV_per_atom": 205}, "structure": {"cell": {"a": 15.088, "c": 10.957}, "sites": [["N", "9b", 0.0412, 0.8131, 0], ["N", "9b", 0.0434, 0.1336, 0.1296], ["H", "3a", 0, 0, 0.8639], ["H", "9b", 0.0299, 0.6776, 0.925], ["H", "9b", 0.0926, 0.904, 0.7402], ["H", "9b", 0.1035, 0.421, 0.0395], ["H", "9b", 0.1108, 0.6694, 0.3856], ["H", "9b", 0.1083, 0.4147, 0.5343], ["H", "9b", 0.1259, 0.0981, 0.6812], ["H", "9b", 0.1424, 0.39, 0.3126], ["H", "9b", 0.1381, 0.3857, 0.679], ["H", "9b", 0.1516, 0.6878, 0.1108], ["H", "9b", 0.1457, 0.0745, 0.2546], ["H", "9b", 0.1601, 0.3325, 0.546], ["Ru", "3a", 0, 0, 0.0067], ["Si", "9b", 0.1512, 0.1146, 0.9067], ["C", "9b", 0.0052, 0.6047, 0.6636], ["C", "9b", 0.0105, 0.8499, 0.747], ["C", "9b", 0.0134, 0.4635, 0.9279], ["C", "9b", 0.0176, 0.5207, 0.826], ["C", "9b", 0.0287, 0.2306, 0.295], ["C", "9b", 0.0919, 0.8718, 0.0982], ["C", "9b", 0.1244, 0.7405, 0.0921], ["C", "9b", 0.1456, 0.0053, 0.2285], ["C", "9b", 0.1636, 0.4013, 0.584]], "relaxed_in": "r²SCAN+rVV10", "before_relaxation": {"source": "a measured one from the Crystallography Open Database", "space_group": "R3", "cell": {"a": 15.14, "c": 11.25}, "sites": [["N", "9b", 0.0408, 0.8137, 0], ["N", "9b", 0.042, 0.1327, 0.1245], ["H", "3a", 0, 0, 0.8656], ["H", "9b", 0.0363, 0.6826, 0.9416], ["H", "9b", 0.0832, 0.8977, 0.7489], ["H", "9b", 0.1034, 0.4261, 0.0176], ["H", "9b", 0.1164, 0.6672, 0.4015], ["H", "9b", 0.1211, 0.4149, 0.5314], ["H", "9b", 0.1317, 0.1072, 0.698], ["H", "9b", 0.1375, 0.3786, 0.2959], ["H", "9b", 0.1411, 0.3932, 0.662], ["H", "9b", 0.1469, 0.6966, 0.1074], ["H", "9b", 0.1477, 0.0662, 0.2444], ["H", "9b", 0.1666, 0.3435, 0.555], ["Ru", "3a", 0, 0, 0.006], ["Si", "9b", 0.1503, 0.1151, 0.9081], ["C", "9b", 0.0061, 0.6051, 0.6649], ["C", "9b", 0.0115, 0.8496, 0.7536], ["C", "9b", 0.0149, 0.4632, 0.92], ["C", "9b", 0.0193, 0.5209, 0.8217], ["C", "9b", 0.0266, 0.2296, 0.2854], ["C", "9b", 0.0919, 0.8727, 0.0951], ["C", "9b", 0.1236, 0.7415, 0.0902], ["C", "9b", 0.1464, 0.0069, 0.2201], ["C", "9b", 0.1656, 0.4031, 0.5816]]}}, "measured": ["Measured at 100 K: a = 15.140 Å and c = 11.250 Å (Smart et al., Inorganic chemistry, 2014; COD 4337134). The relaxed volume is 3.3% smaller. In the measured cell, the relaxed fractional coordinates put every atom but H within 0.11 Å of its measured place, and every H within 0.26 Å. A measured place of H is often rough, above all where it was found with X-rays, which hardly see H and put it too near the atom that it is bonded to."], "notes_on_the_results": {"notes": ["DFT reaches this structure both by itself and after a learned potential has taken the relaxation's first steps. No distortion of lower symmetry was looked for, except any that an order of spins or orbitals brings, so the crystal may be unstable against one.", "The strongest bonds, judged by their lengths, form separate RuSi₃C₂₇N₆H₃₄ groups, and the shortest contact between those is H–H at 2.40 Å. Between atoms other than H it is C–C at 3.46 Å.", "The formation energy is relative to N₂ molecules, H₂ molecules, hcp Ru, diamond Si and graphite.", "No moments survive from a start with parallel spins.", "The band gap is direct, at the zone-boundary point k = (0.5, 0, 0.5). The valence bands are as high at a point near k = (0.13, −0.07, 0.5), to within 0.01 eV. The conduction bands are as low at the zone-boundary point k = (0.5, 0.5, 0), to within 0.01 eV. Here k is in the reciprocal axes of the conventional cell."]}, "run_times": {"relaxation_and_ground_state": ["The learned potential PET-MAD, first guess at the structure, which DFT may not use (71 atoms): 45 s on 4 vCPUs (AMD EPYC).", "r²SCAN+rVV10 single point, 2 runs (71 atoms, 3×3×3 k-mesh, spin-polarised): 24 s each on 16 vCPUs (AMD EPYC).", "r²SCAN+rVV10 relaxation, 3 runs (71 atoms): from 14 s (2×2×2 k-mesh, 8 steps) to 33 s (3×3×3 k-mesh, 11 steps) on 16 vCPUs (AMD EPYC), summing to 69 s.", "r²SCAN+rVV10 single point with band energies, 2 runs (71 atoms, 3×3×3 k-mesh): 24 s (bands at 40 k-points) and 49 s (bands at 58 k-points) on 16 vCPUs (AMD EPYC).", "Together these used 54 vCPU-minutes."]}}